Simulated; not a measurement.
{"formula": "Ti2CoNiIr2Ga2", "space_group": "P-4m2", "property": "magnetocrystalline anisotropy and orbital moments", "method": {"name": "r²SCAN with spin–orbit coupling, in the projected form, by second variation, summed by tetrahedra", "program": "dft", "known_error": "On 20 ferromagnetic metals in our tests, given their measured structures and orders, it had the measured easy direction for 16 and the anisotropy constant within a factor of two for 10, but another order can reverse its sign. r²SCAN has no unique form for spins that can tilt. On 60 random magnets with small cells, in the DFT code but with smearing, older PAW data and coarser k-meshes, the spin–orbit part in its multicollinear form, which we trust less, differed from the projected form's by a median of 21%, and had the other sign for 6. In the projected form, second variation came within 10% of self-consistent runs for 56 of the 58 of those that had both."}, "notes": ["In the calculated order, spins are opposed in all of the Co–Co pairs at 4.25 Å and in none at 6.01 Å. The real crystal's pattern can be another.", "With so heavy an element, second variation can be a third off a self-consistent result.", "The anisotropy is for 0 K, and includes the dipolar energy. We haven't tested the orbital moments against measurements.", "An element's sites are numbered as they come in the structure.", "The remaining notes are on the crystal's structure and ground state.", "r²SCAN can give a metal moments that are too large, or that the real one lacks, and can choose the wrong order."], "structure": {"cell": {"a": 4.248, "c": 6.004}, "sites": [["Ti", "2g", 0, 0.5, 0.2494], ["Co", "1a", 0, 0, 0], ["Ni", "1c", 0.5, 0.5, 0.5], ["Ir", "1b", 0.5, 0.5, 0], ["Ir", "1d", 0, 0, 0.5], ["Ga", "2g", 0, 0.5, 0.7504]], "relaxed_in": "r²SCAN", "starting_structure": "a calculated one from the Open Quantum Materials Database"}, "values": {"anisotropy_constant_MJ_per_m3": -0.44, "anisotropy_energy_meV_per_magnetic_atom": -0.3, "easy_plane_at_right_angles_to": "c", "direction_is_clear_of_the_k_point_error": true, "orbital_moments_μB": {"spins along c": {"Co": 0.031, "Ir2": 0.008}, "spins along a": {"Co": 0.033, "Ir2": 0.015}}}, "ground_state": {"method": "r²SCAN", "program": "dft", "energy_above_hull_meV_per_atom": 0, "magnetic_order": "antiferromagnetic"}, "notes_on_the_results": {"notes": ["Spin–orbit coupling is added to the collinear state by second variation. In r²SCAN the spin moments within atomic spheres are Co ±1.53, Ir2 ±0.08 μB.", "The spins lie in the plane at right angles to c. Along c they cost 0.296 meV per magnetic atom more, so K = −0.44 MJ/m³, to within about 0.03 from the k-points and how they are summed.", "In meV per magnetic atom, the energy along a less that along c is made of −0.283 from spin–orbit coupling in second variation with smearing, −0.017 from removing the smearing and +0.004 from the dipolar fields between the atoms (without a sample's shape). Half the change in each element's spin–orbit energy is Ti +0.035, Co +0.022, Ni −0.013, Ir −0.318, Ga −0.014. That splits what two elements cause together equally between them, and would add up to the first part if second order were exact.", "Orbital moments are means over a site's atoms, projected on orthogonalised (Löwdin) atomic orbitals, in second variation, and positive where parallel to the atom's spin.", "The dipolar part is summed over the spin density of the run without spin–orbit coupling. It leaves out each atom's field on itself, taking an atom to be all the points that lie nearest to it.", "In its projected form, r²SCAN sees the spin density only along the direction that is being tested, so a tilt of the spins away from that direction has no exchange field.", "The finest k-mesh has 2,000 points. The directions' energies are summed on it by tetrahedra, which have no smearing but converge more slowly with the k-mesh. The density, the spin and orbital moments and the elements' shares have a Gaussian smearing of 0.1 eV. The PAW data and the cutoff, of 627 eV, are the defaults of the DFT code."]}, "run_times": {"this_property": ["r²SCAN single point (16 atoms, 250 k-points, spin-polarised): 42 s on 8 vCPUs (Intel Xeon).", "NumPy and SciPy, dipolar sum over the spin density: 7 s on 8 vCPUs (Intel Xeon).", "r²SCAN single point with force-theorem magnetic anisotropy, continued from the converged state (16 atoms, 250 k-points, 2,000-point k-mesh for the non-self-consistent bands, spin-polarised): 7.7 min on 8 vCPUs (Intel Xeon).", "Together these used 68 vCPU-minutes."]}}